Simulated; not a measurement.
{"formula": "YRuPtGe2", "space_group": "I-4m2", "property": "plasma frequency and Fermi velocity", "method": {"name": "r²SCAN", "program": "The DFT code and BoltzTraP2 26.3.1", "known_error": "In our tests on 28 metals, its plasma frequencies missed the measured ones by 13% in the median and were mostly too high, most of all in the magnets Fe and FeSn, at 1.7 and 2.6 times the measured."}, "notes": ["BoltzTraP2 interpolated the bands from 210 irreducible k-points. The sums over the Fermi surface are at 300 K, without spin–orbit coupling. The plasma frequency is Drude's, unscreened. All electrons are taken to have one mean free path λ, which isn't calculated. Correlations that make electrons heavier are left out."], "values": {"plasma_frequency_eV": 4.13, "rms_fermi_velocity_1e5_m_per_s": 5.33, "resistivity_times_mean_free_path_1e-16_ohm_m2": 17.5, "lowest_plasma_frequency_eV": 3.47, "highest_plasma_frequency_eV": 5.21, "resistivity_times_mean_free_path_along_best_axis_1e-16_ohm_m2": 12.1, "resistivity_times_mean_free_path_along_worst_axis_1e-16_ohm_m2": 22.6}, "structure": {"cell": {"a": 4.133, "c": 10.361}, "sites": [["Y", "2a", 0, 0, 0], ["Ru", "2c", 0, 0.5, 0.25], ["Pt", "2d", 0, 0.5, 0.75], ["Ge", "4e", 0, 0, 0.3795]], "relaxed_in": "r²SCAN", "starting_structure": "a calculated one from the Alexandria database"}, "ground_state": {"method": "r²SCAN", "program": "dft", "energy_above_hull_meV_per_atom": 29, "magnetic_order": "none"}, "notes_on_the_results": {"notes": ["The plasma frequency is 3.47 eV in the ab plane and 5.21 along c, with a root mean square of 4.13. On their own k-mesh, these sums have 0.41 states per eV and atom at the Fermi level.", "The resistivity times λ is 22.6 × 10⁻¹⁶ Ω m² in the ab plane and 12.1 along c, with a harmonic mean of 17.5."]}, "run_times": {"this_property": ["r²SCAN single point with band energies, 3 runs (5 atoms, 512 k-points): from 15 s (bands at 89 k-points) to 30 s (bands at 320 k-points) on 4 vCPUs (AMD EPYC), summing to 67 s.", "BoltzTraP2, band interpolation and Boltzmann transport, 2 runs (5 atoms, 3 bands): 5 s (89 irreducible k-points) and 5 s (210 irreducible k-points) on 4 vCPUs (Intel Xeon).", "Together these used 5.1 vCPU-minutes."]}}